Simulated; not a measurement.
{"formula": "Sc3MgN", "space_group": "Pm", "property": "plasma frequency and Fermi velocity", "method": {"name": "r²SCAN", "program": "The DFT code and BoltzTraP2 26.3.1", "known_error": "In our tests on 28 metals, its plasma frequencies missed the measured ones by 13% in the median and were mostly too high, most of all in the magnets Fe and FeSn, at 1.7 and 2.6 times the measured."}, "notes": ["BoltzTraP2 interpolated the bands from 281 irreducible k-points. The sums over the Fermi surface are at 300 K, without spin–orbit coupling. The plasma frequency is Drude's, unscreened. All electrons are taken to have one mean free path λ, which isn't calculated. Correlations that make electrons heavier are left out.", "These are the figures of the magnetic order that is given, and can change much with that order."], "caution": "The crystal's structure or ground state is in some doubt; see the notes after the results.", "values": {"plasma_frequency_eV": 1.81, "rms_fermi_velocity_1e5_m_per_s": 2.04, "resistivity_times_mean_free_path_1e-16_ohm_m2": 34.1, "lowest_plasma_frequency_eV": 1.06, "highest_plasma_frequency_eV": 2.41, "resistivity_times_mean_free_path_along_best_axis_1e-16_ohm_m2": 21.8, "resistivity_times_mean_free_path_along_worst_axis_1e-16_ohm_m2": 81.2, "spin_polarisation_of_current_percent": -41}, "structure": {"cell": {"a": 5.567, "b": 3.221, "c": 10.771, "beta": 100.17}, "sites": [["Sc", "1a", 0, 0, 0], ["Sc", "1a", 0.149, 0, 0.4948], ["Sc", "1a", 0.4136, 0, 0.2331], ["Sc", "1a", 0.5745, 0, 0.7363], ["Sc", "1b", 0.5076, 0.5, 0.0032], ["Sc", "1b", 0.9181, 0.5, 0.2316], ["Mg", "1b", 0.0824, 0.5, 0.7449], ["Mg", "1b", 0.6445, 0.5, 0.487], ["N", "1a", 0.7115, 0, 0.1169], ["N", "1b", 0.2067, 0.5, 0.1114]], "relaxed_in": "r²SCAN", "starting_structure": "a calculated one from the Alexandria database"}, "ground_state": {"method": "r²SCAN", "program": "dft", "energy_above_hull_meV_per_atom": 61, "magnetic_order": "ferrimagnetic", "kind_of_order_is_decided_in_this_method": false}, "notes_on_the_results": {"notes": ["The plasma frequency is 2.41 eV along b, 1.70 at 5° from the normal to the bc plane and 1.06 at 5° from c, with a root mean square of 1.81.", "The resistivity times λ is 21.8 × 10⁻¹⁶ Ω m² along b, 33.6 at 5° from a and 81.2 at 5° from the normal to the ab plane, with a harmonic mean of 34.1.", "The mean plasma frequency is 0.99 eV for the majority spin and 1.52 eV for the minority spin, which add in squares. In these sums the two spins have 0.23 and 0.34 states per eV and atom, with root-mean-square velocities of 1.76 and 2.21 × 10⁵ m/s. With one relaxation time, the current's spin polarisation is 41%, in favour of the minority spin.", "The remaining notes are on the crystal's structure and ground state.", "The crystal lies 61 meV per atom above another structure of this formula, one from Alexandria in space group Pm-3m.", "The magnetic order is undecided, since the lowest states are too close to rank with confidence. DFT often gives a metal weak moments that the real one lacks, so this one's may not be real."]}, "run_times": {"this_property": ["r²SCAN single point with band energies, 3 runs (10 atoms, 486 k-points, spin-polarised): from 88 s (bands at 320 k-points) to 1.7 min (bands at 281 k-points) on 16 vCPUs (AMD EPYC), summing to 4.7 min.", "BoltzTraP2, band interpolation and Boltzmann transport, 2 runs (10 atoms): 7 s (12 bands, 116 irreducible k-points) and 7 s (13 bands, 281 irreducible k-points) on 4 vCPUs (AMD EPYC).", "Together these used 76 vCPU-minutes."]}}